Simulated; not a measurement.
{"material": "Mg", "structure_type": "space group I4/mmm", "space_group": "I4/mmm (139)", "method": "Plane-wave PAW DFT, on a perfect, fully ordered crystal. r²SCAN, PBEsol and RPBE each relaxed it at 0 K within its space group, and searched its primitive cell for a lower electronic or magnetic state. Each keeps its own lattice. The main method is r²SCAN, whose lattice and moments any further method takes, with no such search. Spin–orbit coupling is left out unless it's named. The linearised Boltzmann equation was solved with harmonic phonons and their couplings from density-functional perturbation theory. It leaves out thermal expansion, anharmonicity, defects, and scattering by other electrons or by spins. A mean resistivity is that of the mean conductivity. A mean free path is the Fermi surface's ρλ over the resistivity, unless it's weighted by the current.", "lab_check": "This method passed its lab check on elemental metals. At room temperature the main method differed from the measured phonon-limited resistivities of 7 nonmagnetic cubic metals by 8% on average (6 too low), and gave no value for one hexagonal one. In the one magnet, whose scattering by spins it leaves out, it was 55% too low. It differed from less certain values for Ru by 13% on average (all too low).", "conventional_cell_by_method": {"r²SCAN": {"a_A": 3.179, "c_A": 4.498, "relaxed_into_the_space_group": "Fm-3m (225)"}, "PBEsol": {"a_A": 3.6, "c_A": 3.4706}, "RPBE": {"a_A": 3.6777, "c_A": 3.5011}}, "primitive_cell_in_r²SCAN": {"vectors_A": [[-1.5895, 1.5895, 2.249], [1.5895, -1.5895, 2.249], [1.5895, 1.5895, -2.249]], "fractional_sites": [["Mg", 0.0, 0.0, 0.0]]}, "doubts": ["Some of these results are doubtful; see the notes after them."], "by_method": {"r²SCAN": {"resistivity_uohm_cm": {"295 K": {"along a": 3.28, "along c": 3.29, "mean": 3.29}, "373 K": {"along a": 4.25, "along c": 4.26, "mean": 4.25}, "673 K": {"along a": 7.87, "along c": 7.88, "mean": 7.87}}, "at_295_K": {"mean_free_path_nm": {"along a": 24.8, "along c": 24.8}, "current_weighted_mean_free_path_nm": {"along a": 25.9, "along c": 25.9}}, "on_the_0_K_Fermi_surface": {"electron_phonon_coupling": 0.276, "transport_coupling": {"along a": 0.231, "along c": 0.231}, "log_mean_phonon_meV": 19.4, "squared_plasma_energy_eV2": {"along a": 77.8, "along c": 77.7}}}}, "no_result_at_295_K": {"PBEsol": "Its harmonic phonons have imaginary modes, of up to 7.1i meV, beside which the resistivity has no converged value. With any such modes left out, the bulk's mean came to 5.25 µΩ cm at 295 K, which may be far off.", "RPBE": "Its harmonic phonons have imaginary modes, of up to 7.9i meV, beside which the resistivity has no converged value. With any such modes left out, the bulk's mean came to 5.42 µΩ cm at 295 K, which may be far off."}, "no_result_at_373_K": {"PBEsol": "Its harmonic phonons have imaginary modes, of up to 7.1i meV, beside which the resistivity has no converged value. With any such modes left out, the bulk's mean came to 6.72 µΩ cm at 373 K, which may be far off.", "RPBE": "Its harmonic phonons have imaginary modes, of up to 7.9i meV, beside which the resistivity has no converged value. With any such modes left out, the bulk's mean came to 6.91 µΩ cm at 373 K, which may be far off."}, "no_result_at_673_K": {"PBEsol": "Its harmonic phonons have imaginary modes, of up to 7.1i meV, beside which the resistivity has no converged value. With any such modes left out, the bulk's mean came to 12.2 µΩ cm at 673 K, which may be far off.", "RPBE": "Its harmonic phonons have imaginary modes, of up to 7.8i meV, beside which the resistivity has no converged value. With any such modes left out, the bulk's mean came to 12.5 µΩ cm at 673 K, which may be far off."}, "mean_resistivity_at_295_K": {"over_copper's_in_the_same_functional": {"r²SCAN": 1.98}}, "convergence_in_r²SCAN_at_295_K": {"meshes": {"electrons": [24, 24, 24], "phonons": [6, 6, 6], "scattering": [24, 24, 24]}, "compared_with": {"electrons": [36, 36, 36], "phonons": [9, 9, 9], "scattering": [34, 34, 34]}, "largest_change_of_the_resistivity_along_an_axis_percent": 0.0}, "notes_on_the_results": {"doubts": ["In r²SCAN it relaxed from that space group into Fm-3m (225).", "In PBEsol its c axis is 23% shorter than in r²SCAN, so those two methods describe unlike structures, and the main one's needn't be the real one.", "In RPBE its c axis is 22% shorter than in r²SCAN, so those two methods describe unlike structures, and the main one's needn't be the real one.", "Its lattice has imaginary harmonic phonons at 295 K in PBEsol and RPBE, of up to 7.9i meV. Whether the real crystal keeps this structure wasn't calculated."]}, "run_times": ["r²SCAN relaxation of the crystal, with a search for lower electronic states, in the DFT code (1 atoms): 179 s on 32 vCPUs (AMD EPYC 9755).", "PBEsol relaxation of the crystal, with a search for lower electronic states, in the DFT code (1 atoms): 265 s on 32 vCPUs (Intel Xeon).", "RPBE relaxation of the crystal, with a search for lower electronic states, in the DFT code (1 atoms): 100 s on 32 vCPUs (AMD EPYC 9755).", "r²SCAN phonons and phonon-limited resistivity, in the DFT code, 2 runs (1 atoms): 191 to 409 s each on 32 vCPUs (AMD EPYC 9755, Intel Xeon).", "PBEsol phonons and phonon-limited resistivity, in the DFT code, 2 runs (1 atoms): 136 to 456 s each on 32 vCPUs (Intel Xeon).", "RPBE phonons and phonon-limited resistivity, in the DFT code, 2 runs (1 atoms): 83 to 506 s each on 32 vCPUs (AMD EPYC, Intel Xeon).", "r²SCAN phonons and phonon-limited resistivity, in the DFT code (1 atoms): 132 s on one H100."]}